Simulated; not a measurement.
{"material": "amorphous SiO₂/largely crystalline HfO₂ with an oxide layer of 50% Ge and 50% Mo", "family": "dipole layers between amorphous silica and largely crystalline hafnia", "design": {"dopant": "Mo", "codopant": "Ge", "share": 50}, "added_cations_1e14_per_cm2": {"Ge": 3.63, "Mo": 3.63}, "method": "Learned potentials made this structure. NEP89 quenched the two films, and PET-MAD relaxed them, and then, with every mass set to 25 u, melted the middle of the stack at 5000 K, held it at 3200 K for 4.5 ps, cooled it to 1400 K in 9 ps and then to 100 K, and relaxed it. r²SCAN at 500 eV (PAW, Γ point, dipole correction) then relaxed it for up to 12 steps, towards 0.12 eV/Å. Atoms tagged 0 stayed where the potentials put them, and those tagged 2 moved as one body. The undoped stacks' and crystalline oxides' values were calculated beforehand in the DFT code, with the same PAW files. A threshold shift is the vacuum step of a blank, which is the same stack with a layer of HfO₂, less this stack's.", "check_against_measurements": "This method missed its check: for six elements, differences between mean shifts were 0.32 V off, where 0.25 was allowed and predicting no change gives 0.44. That supports a large change's direction, and not its size. The other quantities are unchecked. No measured shift was compared for Ge. No measured shift was compared for Mo.", "limits": "There is no silicon channel, gate metal or fixed charge, and the layer was put at the interface by hand. The potentials have no explicit long-range electrostatics. PET-MAD's energies favour large dipoles more than r²SCAN's do, so it probably exaggerates differences between layers. The slab's free faces can set its gap. The melt's height is fixed by an assumed volume for each oxide, which the added thickness mostly repeats.", "note": "This is one small glass. Its step scatters from glass to glass by 0.6 to 1.2 V, depending on the layer, so only the mean of many is a prediction. A state's shares are as the DFT code divides it among the atoms, and another division would give other shares.", "zero_of_the_shifts": "The blank only adds HfO₂ to HfO₂, which should shift nothing, yet its vacuum step lies 0.26 ± 0.05 V from that of the stack with no layer, for an unknown cause. So the zero of these shifts is unsure by about that much, and those from the blank were mostly more negative than the measured ones.", "threshold_shift_of_all_cells_V": {"mean": -0.362, "standard_error": 0.067, "cells": 127, "mean_from_the_stack_with_no_layer": -0.097}, "r2SCAN": {"vacuum_step_hafnia_less_silica_eV": -0.487, "slab_gap_eV": 1.814, "highest_filled_state_shares": {"Si": 0.0, "O": 0.95, "Hf": 0.05, "Ge": 0.0, "Mo": 0.0}, "lowest_empty_state_shares": {"Si": 0.01, "O": 0.41, "Hf": 0.02, "Ge": 0.0, "Mo": 0.56}, "threshold_shift_V": -1.113, "largest_force_left_eV_per_angstrom": 0.088, "dopants": {"Ge": {"effective_coordination_number": 4.05, "oxygen_bond_angstrom": 1.779, "share_of_its_oxygens_on_Si": 0.31, "share_of_its_oxygens_on_Hf": 0.44}, "Mo": {"effective_coordination_number": 4.23, "oxygen_bond_angstrom": 1.822, "share_of_its_oxygens_on_Si": 0.16, "share_of_its_oxygens_on_Hf": 0.53}}, "Si_O_Si_bridges": 44, "oxygens_on_one_Si": 8, "O_O_bonds": 0}, "structure_from_the_learned_potentials": {"cell_angstrom": [10.5, 10.5, 30.0], "elements": "Si Si Si Si O Si O O O O O O O O Si O Si O O O O Si Si O Si O Si Si O Si O Si O O Si O O Si Si O Si O O O Si O Si O O O O O O O O Si O O O Si O O O O O O Si O O O Si O O O O Hf Hf Hf O O Hf O Hf O Hf O O Hf O O Hf Hf O O Hf Hf O O Hf Hf O O O O Hf O O Hf O Hf O O Hf O O O O O O O Hf O O O O Hf Hf O O O O O Hf Hf O O O O O O O O Hf Hf O Ge Ge Mo O O O O O Mo O Ge Mo Mo O O O O O O O O Ge O O O O O", "tags": "1011010101001010100110011001000000101001000111001101111100101101010111101222222221111221111221211111112211122121212122121112112122111222121222221111111111111111111111111111", "positions_angstrom": [[4.161, 0.496, 11.551], [0.029, 0.477, 6.254], [5.028, 3.019, 12.098], [2.12, 2.248, 9.954], [0.359, 4.674, 5.615], [10.094, 3.528, 10.744], [9.82, 3.483, 7.637], [6.795, 9.41, 13.048], [0.684, 6.24, 7.825], [6.028, 4.052, 12.81], [0.181, 1.954, 5.603], [3.672, 9.9, 7.906], [0.024, 7.334, 10.161], [10.15, 7.222, 5.626], [4.374, 3.96, 9.504], [7.643, 7.976, 5.704], [10.347, 6.053, 9.193], [6.54, 6.491, 7.502], [8.519, 3.264, 5.334], [4.922, 10.347, 10.266], [1.709, 7.757, 12.265], [5.299, 6.483, 8.514], [2.772, 0.63, 7.305], [7.745, 2.246, 13.958], [9.346, 10.054, 11.127], [7.267, 3.893, 7.556], [9.726, 9.904, 8.775], [5.832, 5.125, 14.005], [4.418, 3.445, 8.006], [9.18, 8.419, 6.131], [9.658, 9.838, 5.455], [4.358, 3.107, 6.435], [4.987, 6.878, 5.423], [2.139, 1.494, 8.533], [10.361, 4.99, 13.259], [1.559, 10.446, 6.463], [3.445, 9.894, 12.487], [0.732, 6.16, 6.195], [6.57, 6.749, 5.914], [5.304, 8.03, 9.017], [3.713, 6.039, 6.086], [9.44, 8.628, 7.75], [3.912, 6.239, 7.69], [5.147, 5.392, 9.689], [4.248, 9.211, 9.301], [6.58, 6.504, 13.67], [8.556, 4.02, 8.511], [9.779, 0.637, 7.699], [3.52, 3.53, 12.47], [9.929, 6.378, 12.59], [2.232, 6.563, 5.693], [0.61, 2.321, 10.5], [2.804, 3.735, 9.858], [9.771, 8.852, 12.12], [8.674, 3.277, 9.96], [0.171, 7.57, 11.77], [7.074, 5.351, 5.263], [8.817, 5.601, 8.834], [9.91, 3.743, 12.342], [9.993, 3.36, 6.026], [0.345, 4.835, 10.146], [2.945, 1.382, 11.008], [3.708, 4.437, 5.738], [0.202, 10.16, 10.077], [3.584, 1.677, 6.346], [5.243, 3.037, 10.504], [7.146, 3.866, 5.932], [4.41, 7.592, 12.588], [3.132, 8.496, 10.271], [8.405, 9.847, 9.797], [3.155, 8.399, 11.908], [5.812, 2.971, 5.702], [2.383, 3.007, 18.864], [0.737, 6.642, 24.684], [7.74, 6.642, 24.677], [4.24, 0.023, 23.206], [5.989, 2.687, 24.307], [7.739, 0.025, 23.208], [5.989, 4.158, 22.914], [9.491, 6.686, 22.721], [9.488, 2.687, 24.313], [6.007, 8.361, 19.135], [5.994, 6.903, 20.626], [7.735, 2.808, 20.88], [0.785, 9.427, 19.408], [5.99, 6.686, 22.721], [9.49, 4.158, 22.923], [4.314, 4.384, 19.313], [9.499, 5.792, 19.594], [4.264, 8.041, 20.92], [7.66, 9.531, 19.348], [7.74, 5.273, 23.204], [7.735, 3.835, 24.734], [9.46, 3.277, 19.14], [0.74, 5.275, 23.209], [4.293, 9.492, 19.481], [4.276, 5.521, 21.045], [7.456, 5.423, 21.133], [9.787, 0.559, 16.87], [2.479, 1.666, 20.57], [2.544, 10.044, 15.24], [6.045, 3.168, 19.053], [2.486, 1.438, 22.724], [2.488, 9.411, 22.923], [9.462, 1.757, 20.583], [0.621, 7.932, 20.878], [4.162, 2.838, 20.7], [0.737, 0.025, 23.21], [5.991, 1.435, 22.724], [7.709, 4.37, 19.49], [2.485, 6.689, 22.726], [0.716, 0.255, 20.968], [4.239, 5.274, 23.205], [2.525, 0.322, 18.986], [4.241, 6.64, 24.679], [7.851, 0.27, 21.005], [9.488, 9.409, 22.918], [4.24, 3.832, 24.732], [4.144, 0.302, 21.071], [5.99, 9.407, 22.917], [5.966, 1.769, 20.593], [9.421, 0.55, 18.836], [0.768, 2.792, 20.809], [0.739, 1.392, 24.684], [8.724, 2.385, 16.419], [0.68, 4.41, 19.507], [2.489, 2.687, 24.31], [2.485, 8.358, 19.188], [7.738, 9.084, 24.734], [0.736, 9.085, 24.735], [0.996, 5.424, 21.169], [5.947, 5.632, 19.045], [2.508, 6.873, 20.647], [2.488, 7.937, 24.311], [4.24, 9.082, 24.733], [0.739, 3.835, 24.737], [2.511, 5.537, 19.164], [7.739, 1.392, 24.683], [0.889, 4.35, 17.235], [4.238, 1.39, 24.678], [2.489, 4.16, 22.92], [9.488, 1.438, 22.727], [5.99, 7.936, 24.307], [9.488, 7.936, 24.307], [5.506, 8.314, 15.342], [9.468, 7.239, 20.63], [5.956, 9.686, 16.355], [7.711, 0.537, 13.854], [4.266, 5.32, 14.414], [3.474, 1.685, 16.741], [2.325, 3.274, 15.056], [5.948, 0.353, 19.234], [6.596, 4.369, 15.276], [2.562, 0.155, 16.799], [4.37, 9.779, 17.272], [2.917, 4.367, 13.846], [2.321, 3.37, 16.921], [8.296, 3.973, 15.806], [9.537, 4.727, 14.683], [7.5, 9.74, 17.23], [5.163, 1.433, 12.464], [1.446, 5.193, 13.488], [6.315, 0.442, 15.154], [7.838, 7.969, 20.86], [9.478, 8.504, 19.143], [8.265, 4.862, 17.26], [5.792, 8.097, 13.615], [1.019, 1.587, 16.731], [3.748, 4.355, 17.147], [8.694, 0.612, 12.161], [9.027, 0.046, 14.951], [0.783, 9.719, 17.267]]}, "structure_after_r2SCAN": {"cell_angstrom": [10.5, 10.5, 30.0], "elements": "Si Si Si Si O Si O O O O O O O O Si O Si O O O O Si Si O Si O Si Si O Si O Si O O Si O O Si Si O Si O O O Si O Si O O O O O O O O Si O O O Si O O O O O O Si O O O Si O O O O Hf Hf Hf O O Hf O Hf O Hf O O Hf O O Hf Hf O O Hf Hf O O Hf Hf O O O O Hf O O Hf O Hf O O Hf O O O O O O O Hf O O O O Hf Hf O O O O O Hf Hf O O O O O O O O Hf Hf O Ge Ge Mo O O O O O Mo O Ge Mo Mo O O O O O O O O Ge O O O O O", "tags": "1011010101001010100110011001000000101001000111001101111100101101010111101222222221111221111221211111112211122121212122121112112122111222121222221111111111111111111111111111", "positions_angstrom": [[4.21, 0.443, 11.54], [0.029, 0.477, 6.254], [5.123, 2.943, 12.077], [2.149, 2.217, 9.973], [0.359, 4.674, 5.615], [10.116, 3.495, 10.738], [9.82, 3.483, 7.637], [6.781, 9.286, 12.996], [0.684, 6.24, 7.825], [6.143, 3.939, 12.797], [0.181, 1.954, 5.603], [3.672, 9.9, 7.906], [0.039, 7.28, 10.19], [10.15, 7.222, 5.626], [4.402, 3.938, 9.512], [7.643, 7.976, 5.704], [10.357, 6.027, 9.195], [6.54, 6.491, 7.502], [8.519, 3.264, 5.334], [4.953, 10.312, 10.242], [1.701, 7.793, 12.274], [5.299, 6.483, 8.514], [2.772, 0.63, 7.305], [7.744, 2.11, 14.005], [9.312, 10.0, 11.125], [7.267, 3.893, 7.556], [9.726, 9.904, 8.775], [5.941, 5.004, 13.998], [4.418, 3.445, 8.006], [9.18, 8.419, 6.131], [9.658, 9.838, 5.455], [4.358, 3.107, 6.435], [4.987, 6.878, 5.423], [2.139, 1.494, 8.533], [10.473, 4.924, 13.285], [1.559, 10.446, 6.463], [3.515, 9.842, 12.488], [0.732, 6.16, 6.195], [6.57, 6.749, 5.914], [5.306, 8.026, 9.007], [3.713, 6.039, 6.086], [9.44, 8.628, 7.75], [3.912, 6.239, 7.69], [5.152, 5.384, 9.683], [4.244, 9.197, 9.29], [6.618, 6.396, 13.581], [8.556, 4.02, 8.511], [9.779, 0.637, 7.699], [3.623, 3.414, 12.493], [10.015, 6.331, 12.669], [2.232, 6.563, 5.693], [0.639, 2.286, 10.521], [2.841, 3.702, 9.9], [9.709, 8.778, 12.103], [8.691, 3.264, 9.954], [0.172, 7.531, 11.798], [7.074, 5.351, 5.263], [8.817, 5.601, 8.834], [9.954, 3.728, 12.333], [9.993, 3.36, 6.026], [0.365, 4.784, 10.102], [2.983, 1.317, 10.996], [3.708, 4.437, 5.738], [0.189, 10.113, 10.09], [3.584, 1.677, 6.346], [5.3, 3.006, 10.476], [7.146, 3.866, 5.932], [4.392, 7.496, 12.552], [3.132, 8.487, 10.264], [8.388, 9.857, 9.774], [3.166, 8.363, 11.903], [5.812, 2.971, 5.702], [2.334, 2.623, 18.794], [0.758, 6.311, 24.647], [7.762, 6.31, 24.64], [4.261, -0.308, 23.169], [6.011, 2.356, 24.27], [7.761, -0.307, 23.171], [6.011, 3.827, 22.877], [9.513, 6.355, 22.684], [9.51, 2.356, 24.276], [6.036, 8.045, 19.108], [6.017, 6.579, 20.593], [7.764, 2.484, 20.855], [0.792, 9.092, 19.355], [6.012, 6.354, 22.684], [9.512, 3.827, 22.885], [4.363, 4.072, 19.255], [9.527, 5.463, 19.589], [4.279, 7.716, 20.876], [7.689, 9.212, 19.316], [7.762, 4.941, 23.166], [7.757, 3.504, 24.697], [9.487, 2.939, 19.106], [0.761, 4.943, 23.172], [4.318, 9.166, 19.451], [4.307, 5.197, 20.998], [7.477, 5.101, 21.094], [9.779, 0.304, 16.834], [2.491, 1.334, 20.537], [2.614, 9.636, 15.262], [6.087, 2.842, 19.018], [2.508, 1.107, 22.687], [2.51, 9.08, 22.886], [9.483, 1.428, 20.56], [0.641, 7.613, 20.837], [4.165, 2.513, 20.62], [0.759, -0.306, 23.172], [6.013, 1.104, 22.686], [7.744, 4.041, 19.466], [2.507, 6.358, 22.688], [0.744, -0.078, 20.91], [4.261, 4.942, 23.168], [2.545, -0.008, 18.912], [4.263, 6.308, 24.642], [7.884, -0.058, 20.968], [9.51, 9.078, 22.88], [4.262, 3.501, 24.695], [4.151, -0.02, 21.025], [6.012, 9.076, 22.88], [5.986, 1.453, 20.562], [9.431, 0.239, 18.794], [0.791, 2.468, 20.799], [0.76, 1.061, 24.647], [8.829, 2.201, 16.376], [0.698, 4.075, 19.481], [2.511, 2.355, 24.272], [2.498, 8.03, 19.139], [7.759, 8.752, 24.697], [0.758, 8.753, 24.698], [1.021, 5.104, 21.13], [5.979, 5.316, 18.998], [2.529, 6.54, 20.609], [2.51, 7.606, 24.274], [4.262, 8.75, 24.696], [0.761, 3.504, 24.7], [2.539, 5.185, 19.138], [7.761, 1.061, 24.646], [0.892, 4.06, 17.223], [4.26, 1.059, 24.641], [2.511, 3.828, 22.883], [9.51, 1.107, 22.69], [6.011, 7.604, 24.27], [9.51, 7.605, 24.27], [5.51, 8.126, 15.289], [9.491, 6.907, 20.626], [5.959, 9.47, 16.336], [7.679, 0.406, 13.853], [4.381, 5.148, 14.452], [3.441, 1.38, 16.602], [2.331, 3.12, 15.018], [5.974, 0.034, 19.214], [6.775, 4.31, 15.246], [2.549, -0.152, 16.779], [4.399, 9.512, 17.268], [3.007, 4.231, 13.878], [2.311, 3.058, 16.898], [8.446, 3.818, 15.807], [9.705, 4.612, 14.726], [7.507, 9.477, 17.19], [5.257, 1.354, 12.416], [1.57, 5.092, 13.443], [6.308, 0.266, 15.164], [7.865, 7.648, 20.83], [9.497, 8.17, 19.092], [8.381, 4.65, 17.288], [5.795, 7.966, 13.563], [1.021, 1.299, 16.652], [3.773, 4.003, 17.141], [8.677, 0.556, 12.164], [8.998, -0.145, 14.917], [0.771, 9.449, 17.212]]}, "run_times": ["melt and quench of 2 cells with the learned potential PET-MAD, 64 runs (172 atoms): 2,213 to 8,244 s each on 4 vCPUs (AMD EPYC, Intel Xeon).", "r²SCAN relaxation, 128 runs (172 atoms): 115 to 1,035 s each on 16 vCPUs (AMD EPYC, Intel Xeon).", "HSE06 single point, 4 runs (172 atoms): 483 to 725 s each on 16 vCPUs (AMD EPYC, Intel Xeon)."]}